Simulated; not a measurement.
{"formula": "Sc6GeSi2S3", "space_group": "C2/m", "property": "relaxed structure and formation energy", "method": {"name": "r²SCAN", "program": "dft", "known_error": "On compounds other than oxides and halides in our tests, it missed measured formation enthalpies by 0.06 eV per atom and volumes by 1.6% on average. Its competing phases and elements may have used any of our builds. Put on one zero, their energies agreed within 0.13 meV per atom in nine of ten, but about one magnetic run in fifty ended in another state."}, "notes": ["A learned potential took the relaxation's first steps, and DFT finished it. No distortion of lower symmetry was looked for, except any that an order of spins or orbitals brings, so the crystal may be unstable against one.", "The hull is built from a list of measured and predicted phases of these elements, in the same method. Most of those were relaxed by a learned potential and then loosely by DFT, which in a few left the potential's cell as it was.", "In our tests the cohesive energies of 22 transition metals missed by 0.4 eV per atom on average, and a compound carries its elements' errors in proportion.", "The states at the Fermi level are averaged over about 0.1 eV.", "A label such as Sc1 counts that element's sites, in the structure's order.", "Our list of phases has no other structure of this formula, so none was compared."], "values": {"formation_energy_eV_per_atom": -1.453, "energy_above_hull_meV_per_atom": 74, "cohesive_energy_eV_per_atom": 5.31, "band_gap_eV": 0.0, "states_at_fermi_level_per_eV_per_atom": 0.23, "unenhanced_sommerfeld_coefficient_mJ_per_K2_per_mol_of_atoms": 0.55, "density_g_per_cm3": 3.55, "volume_Å3_per_atom": 19.3, "magnetic_order": "none", "dimensions_of_bonding": 3, "is_polar": false, "nearest_neighbours_Å": {"Sc–Si": 2.67, "Sc–S": 2.68, "Sc–Ge": 2.69}, "neighbours": {"Sc1": "3 Si (1 at 2.67 and 2 at 2.68 Å) and 3 S at 2.69 Å", "Sc2": "2 Si at 2.68 Å, 3 S (1 at 2.68 and 2 at 2.69 Å) and 1 Ge at 2.69 Å", "Sc3": "1 Si at 2.68 Å, 3 S (2 at 2.68 and 1 at 2.69 Å) and 2 Ge at 2.69 Å", "Ge": "6 Sc at 2.69 Å [octahedron]", "Si": "6 Sc (1 at 2.67 and 5 at 2.68 Å) [octahedron]", "S1 and S2": "6 Sc at 2.68 to 2.69 Å [SSc₆ octahedron]"}, "shortest_distances_of_other_pairs_Å": {"Sc–Sc": 3.75, "Si–Si": 3.76, "Ge–Ge": 3.76, "Ge–Si": 3.76}, "lowest_mixture_of_other_formulas": [{"formula": "Sc4GeS3", "space_group": "I4/mmm", "share_of_atoms": 0.667, "formation_energy_eV_per_atom": -1.856, "structure_is_from": "Alexandria"}, {"formula": "ScSi", "space_group": "Cmcm", "share_of_atoms": 0.333, "formation_energy_eV_per_atom": -0.87, "structure_is_from": "the Materials Project"}], "energy_above_that_mixture_meV_per_atom": 74}, "structure": {"cell": {"a": 16.641, "b": 3.761, "c": 7.651, "beta": 104.71}, "sites": [["Sc", "4i", 0.1671, 0, 0.5829], ["Sc", "4i", 0.1671, 0, 0.0847], ["Sc", "4i", 0.5005, 0, 0.251], ["Ge", "2a", 0, 0, 0], ["Si", "4i", 0.3333, 0, 0.6664], ["S", "2c", 0, 0, 0.5], ["S", "4i", 0.3334, 0, 0.1666]], "relaxed_in": "r²SCAN", "before_relaxation": {"source": "a calculated one from the Alexandria database", "space_group": "C2/m", "cell": {"a": 16.646, "b": 3.758, "c": 7.657, "beta": 105.33}, "sites": [["Sc", "4i", 0.1666, 0, 0.5833], ["Sc", "4i", 0.1682, 0, 0.084], ["Sc", "4i", 0.4997, 0, 0.2531], ["Ge", "2a", 0, 0, 0], ["Si", "4i", 0.3334, 0, 0.6668], ["S", "2c", 0, 0, 0.5], ["S", "4i", 0.3335, 0, 0.167]]}}, "notes_on_the_results": {"notes": ["Through its 3 S, each Sc shares edges with 3 Sc, and corners with 9 Sc (Sc–S–Sc 89 to 180°). That count leaves out Ge and Si.", "The formation energy is relative to hcp Sc (ferromagnetic in r²SCAN, unlike the real metal; the moments lower that metal by about 40 meV per Sc atom), diamond Ge, diamond Si and orthorhombic S₈.", "No lower state came from starting with parallel spins."]}, "run_times": {"relaxation_and_ground_state": ["The learned potential PET-MAD, first guess at the structure, which DFT may not use (12 atoms): 13 s on 4 vCPUs (AMD EPYC).", "r²SCAN single point, 2 runs (12 atoms): 16 s (160 k-points, light settings) and 17 s (36 k-points, spin-polarised) on 4 vCPUs (AMD EPYC).", "r²SCAN single point, 3 runs (12 atoms): from 10 s (160 k-points, spin-polarised, light settings) to 12 s (450 k-points) on 16 vCPUs (AMD EPYC), summing to 33 s.", "r²SCAN relaxation (12 atoms, 160 k-points, 4 steps): 11 s on 16 vCPUs (AMD EPYC).", "r²SCAN single point with band energies (12 atoms, 192 k-points, bands at 282 k-points): 13 s on 16 vCPUs (AMD EPYC).", "Together these used 18 vCPU-minutes."]}}